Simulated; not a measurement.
{"series": "Al(CH3)(Cp)* → Al(CH3)* + (Cp)* (Cp is cyclopentadienyl, C5H5), on the clean faces of conductors", "what_changes": "the face", "about": "These values are gathered from the members' own records, and the series may have further members that aren't given here. A pair of members is compared in the methods that have both. The methods disagree on it if two put it in opposite orders, each by more than any stated margin, and it's otherwise too close to tell if one is within that margin. Signs are counted likewise. A percentage is null where the mean size is within the margin. Agreement between methods doesn't show that they're right.", "quantities": [{"quantity": "the reaction's energy, in eV", "methods_and_checks": ["Plane-wave PAW DFT. rev-vdW-DF2 made the structures and vibrations, from starts that learned potentials proposed, and r²SCAN+rVV10, optB88-vdW and RPBE are single points on those structures. optB88-vdW is close kin to rev-vdW-DF2, so their agreement shows little, and RPBE has no dispersion, so it binds large fragments too weakly. A star marks what is adsorbed. Each fragment is alone in its cell on a clean face, where a film that grows is crowded and rough. Energies are electronic, with no zero-point energy unless they say so. Against 9 binding energies of H, O and small molecules on Ru, Rh and Ir, derived from measurements, the mean absolute error was 0.33 eV (29% of the mean size) in rev-vdW-DF2, 0.49 (43%) in r²SCAN+rVV10, 0.33 (29%) in optB88-vdW and 0.29 (25%) in RPBE. In rev-vdW-DF2, all of them were too strong. RPBE's error is mostly that of NH₃ and two alkanes, which it binds too weakly or not at all. In rev-vdW-DF2, 7 differences between them of over 0.2 eV (0.61 on average) were 25% off, and 100% had the right sign. So rev-vdW-DF2 missed our pass mark (0.2 eV and 25%, with differences under 50% off and 85% right in sign). Trends between faces are barely tested. No measured case had a halogen, a precursor or a large ligand, or was on Mo or a compound. In all 26 whole reactions that were checked against tabulated enthalpies (of metal halides, carbonyls and RuO₄), all four methods put the way from the gaseous precursor to the film too far uphill, by a mean 1.6 to 1.9 eV a molecule (47% to 57% of the mean size). Their spread doesn't show this error, and how it's shared among the steps is unknown."], "members": [{"member": "Al₃Sc(111)", "rev-vdW-DF2": -0.92, "r²SCAN+rVV10": -0.98, "optB88-vdW": -0.87, "RPBE": -0.93}, {"member": "Al₃Ta(110)", "rev-vdW-DF2": 0.13, "r²SCAN+rVV10": 0.21, "optB88-vdW": 0.11, "RPBE": -0.06}, {"member": "Al₃Ti(110)", "rev-vdW-DF2": -0.05, "r²SCAN+rVV10": -0.03, "optB88-vdW": -0.06, "RPBE": -0.22}, {"member": "CoAl(110)", "note": "Al(CH3)(Cp)* has a ring that lies on the slab, and holds its Al by only one carbon, so it's well on the way to splitting.", "rev-vdW-DF2": 0.12, "r²SCAN+rVV10": 0.19, "optB88-vdW": 0.1, "RPBE": 0.01}, {"member": "D0₂₃-ZrAl₃(110)", "rev-vdW-DF2": -0.25, "r²SCAN+rVV10": -0.31, "optB88-vdW": -0.24, "RPBE": -0.41}, {"member": "IrAl(110)", "note": "Al(CH3)(Cp)* has a ring that lies on the slab, and holds its Al by only one carbon, so it's well on the way to splitting.", "rev-vdW-DF2": 0.14, "r²SCAN+rVV10": 0.27, "optB88-vdW": 0.06, "RPBE": -0.05}, {"member": "NiAl(100)", "note": "Al(CH3)(Cp)* has a ring that lies on the slab, and holds its Al by only one carbon, so it's well on the way to splitting.", "rev-vdW-DF2": -1.12, "r²SCAN+rVV10": -1.31, "optB88-vdW": -1.08, "RPBE": -1.32}, {"member": "NiAl(110)", "rev-vdW-DF2": -0.17, "r²SCAN+rVV10": -0.38, "optB88-vdW": 0.02, "RPBE": 0.1}, {"member": "Ni₂Al₃(10-11)", "rev-vdW-DF2": -0.95, "r²SCAN+rVV10": -0.94, "optB88-vdW": -0.99, "RPBE": -1.14}, {"member": "RhAl(110)", "note": "Al(CH3)(Cp)* has a ring that lies on the slab, and holds its Al by only one carbon, so it's well on the way to splitting.", "rev-vdW-DF2": 0.01, "r²SCAN+rVV10": 0.1, "optB88-vdW": -0.05, "RPBE": -0.17}, {"member": "RuAl(100)", "rev-vdW-DF2": 0.36, "r²SCAN+rVV10": 0.59, "optB88-vdW": 0.35, "RPBE": 0.11}, {"member": "RuAl(110)", "note": "Al(CH3)(Cp)* has a ring that lies on the slab, and holds its Al by only one carbon, so it's well on the way to splitting.", "rev-vdW-DF2": -0.39, "r²SCAN+rVV10": -0.53, "optB88-vdW": -0.35, "RPBE": -0.51}, {"member": "γ-TiAl(110)", "rev-vdW-DF2": -0.22, "r²SCAN+rVV10": -0.18, "optB88-vdW": -0.25, "RPBE": -0.36}, {"member": "η₂-CuAl(001)", "rev-vdW-DF2": -0.33, "r²SCAN+rVV10": -0.29, "optB88-vdW": -0.32, "RPBE": -0.58}, {"member": "θ-CuAl₂(001)", "rev-vdW-DF2": -0.19, "optB88-vdW": -0.08, "RPBE": -0.34}, {"member": "θ-CuAl₂(101)", "rev-vdW-DF2": -0.06, "r²SCAN+rVV10": -0.13, "optB88-vdW": 0.02, "RPBE": -0.13}]}, {"quantity": "the barrier, as the rise from the reactants to the highest of them, the top and the products, in eV"}]}